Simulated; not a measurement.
{"material": "amorphous Ge₄₄Se₅₆", "family": "infrared chalcogenide glasses", "design": {"base": "Ge", "second": "Se", "second_percent": 56, "third": null, "third_percent": 0, "fourth": null, "fourth_percent": 0}, "nominal_atomic_percent": {"Ge": 44.0, "Se": 56.0}, "method": "A learned potential (a NEP) cooled 6 melts of about 100 atoms (starting temperature 1200 K) at 0.7 K/ps, under 0.3 GPa, and another, PET-MAD, annealed them. r²SCAN+rVV10 then relaxed each glass's atoms and volume at 0 K. The melts were cooled under a load, which was chosen to bring six trial glasses near their measured densities. So fast a quench leaves more disorder than a real glass has, and the composition may really crystallise or unmix. VASP then calculated the cells in r²SCAN+rVV10 at one k-point, without spin. A cell counts as relaxed if no force is over 0.15 eV/Å. A learned potential proposes how the ions follow a strain or a field, and directions in which it slides are pinned. That can leave one cell's modulus a fifth too high. The moduli are Voigt's averages, an upper bound. Neighbours are counted within 0.4 Å of the sum of their covalent radii but not across four-membered rings, and their means are over the atoms. The mean bond length averages each kind of bond's median. The formation energy is from the elements' crystals and molecules, whose runs had their own cutoff and k-meshes, with no correction. The electrons' responses are plain r²SCAN's. The spectrum is of independent electrons on a finer mesh, with the empty bands raised by HSE06's shift. Tauc's line is fitted where α is 100,000 to 400,000 per cm. The index is at 1550 nm, from that spectrum alone. The index leaves out the defects' absorption, below the Tauc gap or under 0.25 eV in r²SCAN. A nearly gapless cell's index can be a fifth from the others'.", "check_against_measurements": {"summary": "Against measurements on chalcogenide films and glasses, this method's mean error, and its root-mean-square error in a change, were: density 3% low and 4% (32 cases, and 1 with no value); Young's modulus 14% low and 20% (32 cases); index 7% high and 11% (18 cases); dielectric constant κ 4% high and 24% (8 cases, and 2 with no value); Tauc gap 22% low and 29% (27 cases). Over amorphous materials of all sorts, they were 1% high and 2% for 50 bond lengths, and 1% high and 13% for 53 coordination numbers. Between like materials the Tauc gap did no better than predicting no change. There were too few cases to judge dielectric constant κ. No formation energy or thermal conductivity was compared.", "properties": {"density": {"bar": "met", "least_change_taken_as_resolved": "10%"}, "Young's modulus": {"bar": "missed, with an error in a change of 20%, against a bar of 13% and 44% for predicting no change", "least_change_taken_as_resolved": "22%"}, "refractive index": {"bar": "missed, with an error in a change of 11%, against a bar of 3.5% and 22% for predicting no change", "least_change_taken_as_resolved": "13%"}, "mean bond length": {"bar": "missed, with an error in a change of 2.7% among films, against a bar of 2% and 22% for predicting no change", "least_change_taken_as_resolved": "4%"}, "mean coordination number": {"bar": "missed, with an error in a change of 13% (15% among films), against a bar of 10% and 69% for predicting no change", "least_change_taken_as_resolved": "17%"}}, "failed": {"Tauc gap, between like materials": "an error in a change of 29%, against a bar of 9% and 24% for predicting no change"}}, "remarks": ["Tauc's line is fitted to the cells' mean r²SCAN spectrum of independent electrons, raised by that much, where α is 100,000 to 400,000 cm⁻¹."], "density_g_per_cm3": {"mean": 4.621, "standard_error": 0.019, "cells": 6}, "youngs_modulus_gpa": {"mean": 23.428, "standard_error": 1.027, "cells": 6}, "refractive_index": {"mean": 3.069, "standard_error": 0.018, "cells": 4}, "static_dielectric_constant": {"mean": 16.309, "standard_error": 0.638, "cells": 4}, "tauc_gap_ev": {"mean": 1.139, "standard_error": 0.023, "cells": 4}, "mean_coordination": {"mean": 2.87, "standard_error": 0.004, "cells": 6}, "mean_bond_length_angstrom": {"mean": 2.464, "standard_error": 0.005, "cells": 6}, "formation_energy_ev_per_atom": {"mean": -0.156, "standard_error": 0.001, "cells": 6}, "reuss_lower_bound_on_youngs_modulus_gpa": 20.935, "neighbours": {"Ge": {"Ge": {"number": 0.538, "median_distance_angstrom": 2.581}, "Se": {"number": 2.992, "median_distance_angstrom": 2.454}}, "Se": {"Ge": {"number": 2.351, "median_distance_angstrom": 2.454}}}, "spectrum": {"note": "Near and below the gap it includes the defect states that so fast a quench leaves.", "photon_energy_ev": [0.1, 0.6, 1.1, 1.6, 2.1, 2.6, 3.1, 3.6, 4.1], "epsilon_2": [0.0, 0.0, 0.116, 1.735, 4.296, 6.096, 7.882, 9.239, 10.337]}, "notes_on_the_results": {"remarks": ["HSE06's highest filled and lowest empty levels at Γ, which may be a defect's, lie 1.32, 1.05, 1.31, 1.29 eV apart in the cells. It puts the six levels on each side of the gap 0.43 eV further apart, on average, than r²SCAN does.", "The cells' own indices are 3.055, 3.100, 3.024, 3.098, and those cells' mean density is 4.648 g/cm³."]}, "run_times": ["melt and quench on a learned NEP in LAMMPS, and an anneal on PET-MAD-S 1.6, 6 runs (100 atoms): 723 to 1,231 s each on 4 vCPUs (AMD EPYC, Intel Xeon).", "r²SCAN+rVV10 relaxation in VASP, 6 runs (100 atoms): 414 to 1,139 s each on 16 vCPUs (AMD EPYC, Intel Xeon).", "r²SCAN response to a field in VASP, 4 runs (100 atoms): 1,394 to 2,604 s each on 16 vCPUs (AMD EPYC, Intel Xeon).", "r²SCAN+rVV10 force constants in VASP, 4 runs (100 atoms): 352 to 466 s each on 16 vCPUs (Intel Xeon).", "r²SCAN+rVV10 elastic constants in VASP, 6 runs (100 atoms): 584 to 890 s each on 16 vCPUs (AMD EPYC, Intel Xeon).", "HSE06 levels in VASP, 4 runs (100 atoms): 144 to 190 s each on 16 vCPUs (AMD EPYC, Intel Xeon).", "r²SCAN optical spectrum in VASP, 4 runs (100 atoms): 378 to 600 s each on 16 vCPUs (AMD EPYC, Intel Xeon)."]}